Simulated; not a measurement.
{"material": "amorphous SiO₂/largely crystalline HfO₂ with an oxide layer of 50% La and 50% Pa", "family": "dipole layers between amorphous silica and largely crystalline hafnia", "design": {"dopant": "La", "codopant": "Pa", "share": 50}, "added_cations_1e14_per_cm2": {"La": 3.63, "Pa": 3.63}, "method": "Learned potentials made this structure. NEP89 quenched the two films, and PET-MAD relaxed them, and then, with every mass set to 25 u, melted the middle of the stack at 5000 K, held it at 3200 K for 4.5 ps, cooled it to 1400 K in 9 ps and then to 100 K, and relaxed it. r²SCAN at 500 eV (PAW, Γ point, dipole correction) then relaxed it for up to 12 steps, towards 0.12 eV/Å. Atoms tagged 0 stayed where the potentials put them, and those tagged 2 moved as one body. The undoped stacks' and crystalline oxides' values were calculated beforehand in the DFT code, with the same PAW files. A threshold shift is the vacuum step of a blank, which is the same stack with a layer of HfO₂, less this stack's.", "check_against_measurements": "This method missed its check: for six elements, differences between mean shifts were 0.32 V off, where 0.25 was allowed and predicting no change gives 0.44. That supports a large change's direction, and not its size. The other quantities are unchecked. No measured shift was compared for Pa.", "limits": "There is no silicon channel, gate metal or fixed charge, and the layer was put at the interface by hand. The potentials have no explicit long-range electrostatics. PET-MAD's energies favour large dipoles more than r²SCAN's do, so it probably exaggerates differences between layers. The slab's free faces can set its gap. The melt's height is fixed by an assumed volume for each oxide, which the added thickness mostly repeats.", "note": "This is one small glass. Its step scatters from glass to glass by 0.6 to 1.2 V, depending on the layer, so only the mean of many is a prediction. A state's shares are as the DFT code divides it among the atoms, and another division would give other shares.", "zero_of_the_shifts": "The blank only adds HfO₂ to HfO₂, which should shift nothing, yet its vacuum step lies 0.26 ± 0.05 V from that of the stack with no layer, for an unknown cause. So the zero of these shifts is unsure by about that much, and those from the blank were mostly more negative than the measured ones.", "threshold_shift_of_all_cells_V": {"mean": -0.387, "standard_error": 0.07, "cells": 128, "mean_from_the_stack_with_no_layer": -0.122}, "r2SCAN": {"vacuum_step_hafnia_less_silica_eV": -0.293, "slab_gap_eV": 2.945, "highest_filled_state_shares": {"Si": 0.0, "O": 0.95, "Hf": 0.04, "Pa": 0.0, "La": 0.0}, "lowest_empty_state_shares": {"Si": 0.0, "O": 0.09, "Hf": 0.0, "Pa": 0.9, "La": 0.0}, "threshold_shift_V": -1.486, "largest_force_left_eV_per_angstrom": 0.882, "dopants": {"La": {"effective_coordination_number": 5.05, "oxygen_bond_angstrom": 2.381, "share_of_its_oxygens_on_Si": 0.24, "share_of_its_oxygens_on_Hf": 0.59}, "Pa": {"effective_coordination_number": 4.71, "oxygen_bond_angstrom": 2.136, "share_of_its_oxygens_on_Si": 0.19, "share_of_its_oxygens_on_Hf": 0.67}}, "Si_O_Si_bridges": 41, "oxygens_on_one_Si": 13, "O_O_bonds": 0}, "structure_from_the_learned_potentials": {"cell_angstrom": [10.5, 10.5, 30.0], "elements": "Si O O Si O O O O O O O O O O Si O O O O Si O Si O Si O O O Si O O Si O Si Si O O O O O Si O O Si Si Si Si Si O O O O O O Si Si O O O Si Si Si Si O O O O O O Si Si O O O O O Hf O O Hf Hf O O O Hf Hf O Hf O Hf O O Hf O O O O O O O O O O Hf Hf O Hf O Hf Hf Hf O O Hf O O O O O O O O Hf O O O O O O Hf O O Hf O Hf Hf O Hf O Hf Hf Hf O O O O O O Pa O O Pa O O Pa O Pa O La O La O O O O O La La O", "tags": "011000001100101101111111010100100110011011101011111001101100001100000110122221121212221222111222221221211121111121112211121121211222111122212122111111111111111111111111", "positions_angstrom": [[5.218, 5.362, 8.156], [10.378, 7.429, 12.188], [8.155, 3.908, 9.482], [4.324, 3.213, 6.267], [1.137, 1.319, 6.083], [6.629, 0.207, 6.285], [0.399, 10.289, 8.237], [4.559, 6.758, 7.597], [10.061, 5.755, 10.173], [5.096, 9.275, 13.359], [2.836, 3.386, 5.625], [2.194, 7.564, 6.813], [0.832, 8.886, 10.329], [7.838, 1.337, 8.402], [1.205, 2.184, 9.299], [7.863, 6.597, 9.013], [4.456, 1.588, 6.396], [8.801, 8.976, 9.683], [6.771, 4.87, 11.905], [6.492, 7.938, 16.51], [5.409, 5.577, 9.764], [4.727, 9.546, 9.484], [4.451, 10.096, 10.958], [7.36, 1.682, 12.612], [0.028, 6.51, 5.664], [6.07, 8.585, 9.371], [10.154, 7.907, 7.818], [1.005, 8.641, 11.954], [5.563, 3.87, 5.391], [4.366, 4.037, 7.69], [1.663, 0.647, 13.756], [4.326, 9.26, 6.444], [7.028, 4.199, 6.093], [8.88, 5.338, 9.15], [9.364, 4.802, 12.406], [3.38, 8.829, 8.809], [7.637, 2.713, 6.301], [7.121, 7.354, 11.244], [2.826, 6.412, 17.228], [1.472, 2.885, 6.361], [4.857, 6.612, 12.206], [7.874, 5.831, 14.201], [7.891, 4.663, 13.068], [0.607, 7.782, 6.495], [10.477, 5.809, 11.76], [0.201, 0.11, 6.616], [7.516, 7.973, 9.75], [8.099, 0.491, 13.404], [1.313, 2.244, 13.872], [6.741, 9.307, 15.654], [2.403, 8.254, 15.007], [1.792, 2.91, 7.953], [9.182, 0.542, 6.304], [5.977, 6.068, 11.216], [8.462, 2.304, 9.599], [9.522, 5.233, 7.714], [7.919, 1.805, 11.046], [2.104, 1.671, 10.404], [10.381, 8.952, 9.05], [7.81, 1.194, 6.801], [5.103, 0.162, 6.837], [3.623, 8.076, 7.383], [10.1, 2.254, 9.397], [7.624, 3.084, 13.434], [5.194, 0.178, 8.445], [0.514, 9.245, 5.78], [6.644, 5.122, 7.388], [0.252, 3.848, 5.888], [9.777, 5.136, 6.127], [4.593, 0.079, 12.513], [3.232, 0.552, 13.262], [8.309, 4.967, 5.405], [1.611, 0.354, 17.989], [5.412, 8.413, 22.784], [5.413, 5.694, 22.6], [1.916, 6.948, 24.182], [1.914, 5.695, 22.6], [3.127, 1.752, 20.356], [8.796, 5.42, 20.512], [5.41, 1.693, 24.173], [6.651, 3.992, 16.521], [3.66, 0.4, 24.538], [3.249, 9.409, 20.988], [7.161, 9.531, 23.07], [0.162, 4.286, 23.088], [1.91, 3.168, 22.791], [1.784, 9.083, 16.811], [7.159, 2.84, 24.608], [8.909, 1.693, 24.176], [8.912, 3.171, 22.795], [5.354, 7.055, 15.748], [1.587, 4.357, 13.981], [9.904, 2.046, 16.811], [7.161, 8.095, 24.604], [1.906, 0.444, 22.587], [8.916, 5.699, 22.606], [8.909, 0.446, 22.587], [1.914, 8.415, 22.784], [1.63, 4.056, 16.046], [0.16, 2.84, 24.609], [5.41, 0.442, 22.586], [6.038, 8.4, 18.062], [3.662, 4.283, 23.08], [1.882, 0.141, 20.067], [0.087, 4.33, 21.069], [5.39, 5.327, 20.286], [3.664, 8.097, 24.603], [2.133, 7.547, 20.739], [1.783, 3.404, 20.389], [1.519, 2.127, 16.746], [9.202, 8.535, 14.687], [9.521, 7.001, 19.522], [5.413, 6.947, 24.183], [5.108, 5.838, 18.366], [3.683, 4.238, 20.965], [0.41, 1.599, 20.335], [7.159, 0.398, 24.543], [3.665, 5.652, 24.555], [3.544, 2.19, 16.489], [9.089, 4.208, 18.994], [1.598, 3.392, 18.438], [3.663, 9.531, 23.066], [7.685, 1.751, 19.826], [7.049, 6.64, 20.189], [7.163, 5.652, 24.56], [5.19, 0.506, 18.935], [8.913, 8.418, 22.792], [0.342, 9.486, 20.926], [9.104, 0.44, 20.352], [5.412, 3.167, 22.789], [0.17, 5.652, 24.563], [1.909, 1.693, 24.175], [7.064, 4.283, 21.022], [4.094, 7.568, 18.348], [9.377, 6.67, 15.402], [1.642, 5.808, 19.704], [0.164, 9.533, 23.068], [0.157, 0.398, 24.543], [8.915, 6.95, 24.188], [7.918, 8.203, 19.2], [7.162, 4.285, 23.085], [3.999, 7.004, 20.358], [3.66, 2.841, 24.604], [0.167, 8.096, 24.602], [5.518, 3.43, 19.062], [0.303, 7.65, 16.822], [9.004, 9.91, 18.586], [8.032, 3.09, 17.615], [0.82, 10.043, 12.82], [7.266, 1.296, 16.781], [3.732, 7.358, 13.854], [3.381, 5.18, 14.299], [2.092, 8.423, 18.932], [0.834, 5.605, 17.754], [7.958, 7.367, 16.95], [5.465, 1.834, 20.322], [7.617, 9.49, 20.785], [4.367, 4.536, 16.532], [1.386, 5.127, 12.085], [8.994, 10.413, 16.194], [2.46, 8.049, 12.25], [3.74, 9.14, 17.052], [1.388, 0.23, 15.384], [0.427, 5.857, 14.494], [5.752, 1.251, 12.561], [5.082, 0.499, 16.632], [7.514, 8.789, 13.305], [9.617, 5.109, 16.727]]}, "structure_after_r2SCAN": {"cell_angstrom": [10.5, 10.5, 30.0], "elements": "Si O O Si O O O O O O O O O O Si O O O O Si O Si O Si O O O Si O O Si O Si Si O O O O O Si O O Si Si Si Si Si O O O O O O Si Si O O O Si Si Si Si O O O O O O Si Si O O O O O Hf O O Hf Hf O O O Hf Hf O Hf O Hf O O Hf O O O O O O O O O O Hf Hf O Hf O Hf Hf Hf O O Hf O O O O O O O O Hf O O O O O O Hf O O Hf O Hf Hf O Hf O Hf Hf Hf O O O O O O Pa O O Pa O O Pa O Pa O La O La O O O O O La La O", "tags": "011000001100101101111111010100100110011011101011111001101100001100000110122221121212221222111222221221211121111121112211121121211222111122212122111111111111111111111111", "positions_angstrom": [[5.218, 5.362, 8.156], [10.46, 7.164, 12.155], [8.108, 3.892, 9.442], [4.324, 3.213, 6.267], [1.137, 1.319, 6.083], [6.629, 0.207, 6.285], [0.399, 10.289, 8.237], [4.559, 6.758, 7.597], [10.1, 5.648, 10.107], [5.016, 9.172, 13.415], [2.836, 3.386, 5.625], [2.194, 7.564, 6.813], [0.865, 8.704, 10.266], [7.838, 1.337, 8.402], [1.198, 2.271, 9.338], [7.886, 6.584, 8.972], [4.456, 1.588, 6.396], [8.812, 8.954, 9.706], [6.702, 4.632, 11.802], [6.359, 7.438, 16.418], [5.394, 5.554, 9.752], [4.747, 9.516, 9.468], [4.478, 9.997, 10.955], [7.319, 1.491, 12.526], [0.028, 6.51, 5.664], [6.102, 8.565, 9.396], [10.154, 7.907, 7.818], [1.053, 8.379, 11.869], [5.563, 3.87, 5.391], [4.366, 4.037, 7.69], [1.615, 0.326, 13.665], [4.326, 9.26, 6.444], [7.028, 4.199, 6.093], [8.87, 5.303, 9.134], [9.275, 4.591, 12.208], [3.38, 8.829, 8.809], [7.637, 2.713, 6.301], [7.174, 7.194, 11.21], [2.638, 5.993, 17.104], [1.472, 2.885, 6.361], [4.967, 6.514, 12.241], [7.791, 5.559, 14.078], [7.848, 4.426, 12.933], [0.607, 7.782, 6.495], [10.482, 5.566, 11.694], [0.201, 0.11, 6.616], [7.541, 7.928, 9.752], [8.026, 0.224, 13.197], [1.193, 1.892, 13.893], [6.664, 8.848, 15.66], [2.161, 7.755, 14.806], [1.792, 2.91, 7.953], [9.182, 0.542, 6.304], [6.013, 5.938, 11.196], [8.449, 2.301, 9.585], [9.522, 5.233, 7.714], [7.866, 1.758, 10.991], [2.093, 1.746, 10.442], [10.381, 8.952, 9.05], [7.81, 1.194, 6.801], [5.103, 0.162, 6.837], [3.623, 8.076, 7.383], [10.089, 2.283, 9.401], [7.668, 2.86, 13.401], [5.194, 0.178, 8.445], [0.514, 9.245, 5.78], [6.644, 5.122, 7.388], [0.252, 3.848, 5.888], [9.777, 5.136, 6.127], [4.565, -0.046, 12.512], [3.157, 0.414, 13.135], [8.309, 4.967, 5.405], [1.196, -0.255, 17.736], [5.071, 7.521, 22.593], [5.072, 4.802, 22.409], [1.574, 6.057, 23.99], [1.574, 4.803, 22.409], [2.677, 0.975, 20.126], [8.435, 4.351, 20.196], [5.069, 0.801, 23.982], [6.262, 3.392, 15.912], [3.319, -0.492, 24.347], [2.922, 8.628, 20.789], [6.82, 8.639, 22.879], [-0.178, 3.394, 22.896], [1.568, 2.276, 22.6], [1.709, 8.53, 16.639], [6.818, 1.949, 24.416], [8.568, 0.802, 23.984], [8.571, 2.28, 22.603], [5.245, 6.641, 15.553], [1.531, 3.986, 13.861], [9.833, 1.574, 16.215], [6.82, 7.203, 24.412], [1.564, -0.447, 22.395], [8.575, 4.808, 22.415], [8.568, -0.446, 22.396], [1.573, 7.524, 22.592], [1.572, 3.664, 15.952], [-0.181, 1.948, 24.418], [5.069, -0.449, 22.394], [5.911, 7.77, 17.987], [3.321, 3.391, 22.889], [1.48, -0.634, 19.861], [-0.293, 3.437, 20.805], [5.052, 4.611, 20.075], [3.323, 7.205, 24.411], [1.74, 6.883, 20.553], [1.488, 2.662, 20.188], [1.408, 1.624, 16.497], [9.124, 8.208, 14.609], [9.302, 5.941, 19.214], [5.072, 6.055, 23.991], [4.909, 5.328, 18.178], [3.369, 3.395, 20.797], [-0.034, 0.686, 20.174], [6.818, -0.493, 24.351], [3.324, 4.76, 24.364], [3.392, 1.672, 16.292], [8.351, 3.217, 18.583], [1.224, 2.76, 18.242], [3.322, 8.64, 22.875], [7.115, 0.835, 20.197], [6.82, 5.762, 19.993], [6.822, 4.76, 24.369], [4.87, -0.086, 18.806], [8.572, 7.526, 22.601], [0.116, 8.471, 20.737], [8.646, -0.339, 20.287], [5.072, 2.276, 22.597], [-0.171, 4.761, 24.372], [1.568, 0.801, 23.983], [6.633, 3.401, 20.827], [3.93, 7.062, 18.309], [9.309, 6.342, 15.265], [1.416, 5.065, 19.564], [-0.177, 8.642, 22.877], [-0.184, -0.493, 24.352], [8.574, 6.058, 23.997], [7.755, 7.313, 19.085], [6.821, 3.394, 22.894], [3.67, 6.264, 20.196], [3.319, 1.949, 24.412], [-0.174, 7.204, 24.411], [4.962, 2.819, 18.858], [0.152, 7.124, 16.676], [8.719, 9.122, 18.527], [8.096, 2.82, 16.527], [0.796, 9.78, 12.692], [7.29, 0.842, 16.731], [3.688, 7.059, 13.82], [3.262, 4.905, 14.164], [1.829, 7.816, 18.726], [0.725, 5.096, 17.621], [7.802, 6.774, 16.778], [5.038, 1.272, 20.232], [7.359, 8.526, 20.642], [4.137, 4.014, 16.417], [1.342, 4.774, 11.968], [8.993, 9.82, 16.364], [2.528, 7.826, 12.155], [3.645, 8.632, 16.922], [1.437, -0.235, 15.223], [0.229, 5.348, 14.32], [5.692, 1.161, 12.551], [5.05, 0.092, 16.582], [7.382, 8.569, 13.286], [9.458, 4.636, 16.523]]}, "run_times": ["melt and quench of 2 cells with the learned potential PET-MAD, 64 runs (168 atoms): 1,933 to 6,230 s each on 4 vCPUs (AMD EPYC, Intel Xeon).", "r²SCAN relaxation, 128 runs (168 atoms): 371 to 2,107 s each on 16 vCPUs (AMD EPYC, Intel Xeon).", "HSE06 single point, 4 runs (168 atoms): 621 to 896 s each on 16 vCPUs (AMD EPYC, Intel Xeon)."]}